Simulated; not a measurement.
{"formula": "PbFeCr2F8", "space_group": "P-1", "property": "Bader charges", "method": {"name": "r²SCAN+U (U = 2.5 eV on Fe and 1 eV on Cr), with Bader's analysis of the density", "program": "our DFT code", "known_error": "In our tests on over 100 crystals, our DFT code's and VASP's mean charges of an element differed by 0.01 e in the median, and by about 0.3 e at most, in perchlorates, where our DFT code's match a calculation with all the electrons."}, "notes": ["A Bader charge is not an oxidation state: in a salt it's usually smaller, and in an alloy it also counts how the atoms share the space.", "Our own script averages the atoms' charges, and gives any maximum of the density on a bond between two like atoms of a non-metal or metalloid to those atoms.", "The values leave out spin–orbit coupling.", "The remaining notes are on the crystal's structure and ground state.", "In our tests on five chlorides and bromides, the gap in r²SCAN with a U was up to 1.5 eV too narrow. We have tested no fluoride, whose gap may be several eV too narrow.", "With spin–orbit coupling a gap in r²SCAN+U is usually too narrow, so it needn't be nearer the real one than the gap without.", "r²SCAN+U can choose the wrong magnetic order, or give one to a crystal that really has none."], "caution": "The crystal's structure or ground state is in some doubt; see the notes after the results.", "structure": {"cell": {"a": 4.429, "b": 5.032, "c": 7.584, "alpha": 84.54, "beta": 90.97, "gamma": 86.9}, "sites": [["Pb", "1a", 0, 0, 0], ["Fe", "1b", 0, 0, 0.5], ["Cr", "2i", 0.477, 0.4959, 0.2768], ["F", "2i", 0.1379, 0.7593, 0.3005], ["F", "2i", 0.1739, 0.7626, 0.7355], ["F", "2i", 0.3374, 0.259, 0.4798], ["F", "2i", 0.4304, 0.2719, 0.9354]], "relaxed_in": "r²SCAN+U (U = 2.5 eV on Fe and 1 eV on Cr)", "starting_structure": "a calculated one from the Alexandria database"}, "values": {"mean_charges_e": {"Pb": 1.63, "Fe": 1.62, "Cr": 1.58, "F": -0.8}, "mean_basin_volumes_Å3": {"Pb": 21.5, "Fe": 9.9, "Cr": 12.2, "F": 14.0}}, "ground_state": {"method": "r²SCAN+U", "program": "our DFT code", "energy_above_hull_meV_per_atom": 93, "magnetic_order": "ferrimagnetic", "kind_of_order_is_decided_in_this_method": false}, "notes_on_the_results": {"notes": ["The remaining notes are on the crystal's structure and ground state.", "The crystal's relaxation moved far from the starting structure.", "The lowest calculated mixture of competing phases rests on the fitted energy of Fe, with which that metal's compounds are usually off by 0.1 eV for each of its atoms, and seldom by over 0.3. Alloys and other metal-rich compounds of Fe are left out in r²SCAN+U, and one of them might lower the mixture.", "The magnetic order is undecided, since the lowest states are too close to rank with confidence.", "The gap depends on the order: in r²SCAN+U and on the same k-points, another state, with opposed spins and no net moment, has a gap that is 0.14 eV wider."]}, "run_times": {"this_property": ["Our DFT code, r²SCAN+U single point with Bader charges (12 atoms, 240 k-points, spin-polarised): 30 s on 16 vCPUs (AMD EPYC)."]}}